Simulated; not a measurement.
{"title": "Diffusion of Co through Mo₃Al, by Mo vacancies", "series": ["Co in intermetallic compounds, on a host atom's site", "Guests in Mo₃Al, on the Mo site"], "method": "Plane-wave PAW DFT in our DFT code, in a neutral periodic cell of the ideal crystal, of fixed size, at 0 K, with no zero-point energy or spin–orbit coupling. The learned potential PET-MAD-S 1.6 proposed starting structures, and gives none of the values. r²SCAN relaxed them with quicker settings: a 2×2×2 k-mesh, a smearing of 0.2 eV, coarser grids, larger cores for a host's late metals, and plane waves that fade out around 390 eV. r²SCAN's energies are single points at those structures, on a 5×5×5 mesh (interpolated from a coarser one) with that cutoff at 510 eV and a search for lower electronic and magnetic states, and are extrapolated from a smearing of 0.1 eV to none. PBEsol, RPBE and optB86b-vdW gave single points on the coarse mesh, with spin only where r²SCAN has moments and with those structures stretched to each one's own lattice, and take r²SCAN's correction for the mesh.", "search": "The potential found 13 forms and tried 76 paths between them. r²SCAN then made 13 relaxations, screened the saddles that could matter by single points, and made 3 climbing-image elastic bands, from bent starts. No saddle's vibrations were calculated. The search allows one vacancy, within 4.7 Å of the guest, and at most one host atom on a wrong site, so it leaves out clusters of vacancies. This is diffusion through the perfect lattice, while in a real film grain boundaries are often much faster.", "definitions": "The migration barrier is the highest saddle of the lowest path found on which the guest can travel without end, over the defect's lowest form. The pair has to travel as a whole, so the vacancy must also get round the guest, or leave it and come back. A binding energy is positive where the two attract. The activation energies are the highest saddle over the lone guest on its site, with and without the cost of making the vacancy, and hold at low temperature while few guests are paired. But where a vacancy costs less than the binding energy, most guests on these sites are paired in equilibrium, so the one with equilibrium vacancies counts from the pair, and equals the migration barrier. Clusters aren't allowed for. A guest that prefers another sort of site has to pay that difference too. A removed host atom goes to a reservoir at either of two limits. Each is where the host meets that pure element (body-centred cubic Mo; face-centred cubic Al) or, if that comes first, where the other element's vacancies cost nothing. Each method has its own limits, which are named as in r²SCAN. These are outer bounds, which ignore antisites, the host's other compounds and any that the guest would form. A relaxation volume is by how much the defect would swell a free crystal, and directions are on the conventional cell's three axes.", "known_errors": "Against measurements, the main method's activation energies with equilibrium vacancies, taken at a pure element's chemical potential or midway between the two and not at these records' narrower limits, were 51% off on average (2.25 eV, and at worst 101% too high, for Mo in MoSi₂) for 10 cases in TiC, ZrC, NbC, NiAl, MoSi₂, TiSi₂, CoSi₂ and TiN, and 9 were too high. That misses our mark for the values. The other functionals erred alike. The cell's size and the search's limits explain a part. The rest, which wasn't tested, is probably that real samples are off stoichiometry, and diffuse by clusters of defects or along boundaries. So diffusion in a real film may be many decades faster. The barrier wasn't checked apart from the other terms. In tests, a final mesh 1.6 times as dense moved 9 barriers by 0.01 eV on average (0.4% of their size, and 0.03 eV at most), and 21 vacancies' formation energies by 0.03 eV on average (1.4% of their size, and 0.13 eV at most). Cells of twice the size moved 14 barriers by 0.09 eV on average (3.0% of their size, and 0.39 eV at most), and 12 vacancies' formation energies by 0.07 eV on average (2.3% of their size, and 0.29 eV at most). VASP in our DFT code's place moved 7 barriers by 0.01 eV on average (0.3% of their size, and 0.02 eV at most), and 4 vacancies' formation energies by 0.01 eV on average (0.3% of their size, and 0.02 eV at most). The search can miss a lower path or form. Of 53 routes that a test searched again, twice as hard and with other potentials, 4 ended with a saddle or a resting form over 0.1 eV lower, and 2 with one that much higher, by up to 23% of the barrier. Binding energies are less sure in proportion. The denser mesh moved 7 of them by 0.03 eV on average (9% of their size, and 0.06 eV at most), and the larger cells moved 10 by 0.04 eV (10%, and 0.14 eV at most).", "doubts": ["Some of these results are doubtful; see the notes after them."], "host": {"name": "Mo₃Al", "structure": "Cr₃Si type (A15)", "space_group": "Pm-3n (223)", "r²SCAN lattice constants, Å": [4.947, 4.947, 4.947], "r²SCAN bulk modulus, GPa": 235, "supercell": "128 sites, at least 13.99 Å from their images", "formation energy, eV per atom": {"r²SCAN": -0.26, "PBEsol": -0.24, "RPBE": -0.23, "optB86b-vdW": -0.23}, "r²SCAN mean Bader charges, e": {"Mo": -0.39, "Al": 1.17}, "r²SCAN chemical potentials, in eV from the pure elements'": {"Mo-rich": {"Mo": 0.0, "Al": -1.03}, "Al-rich": {"Mo": -0.34, "Al": 0.0}}}, "values": {"migration barrier, eV": {"r²SCAN": 3.04, "PBEsol": 2.95, "RPBE": 2.76, "optB86b-vdW": 2.84}, "vacancy's formation energy, eV": {"against pure Mo": {"r²SCAN": 3.36, "PBEsol": 3.35, "RPBE": 3.05, "optB86b-vdW": 3.2}, "Mo-rich": {"r²SCAN": 3.36, "PBEsol": 3.35, "RPBE": 3.05, "optB86b-vdW": 3.2}, "Al-rich": {"r²SCAN": 3.02, "PBEsol": 3.03, "RPBE": 2.74, "optB86b-vdW": 2.9}}, "activation energy with equilibrium vacancies, eV": {"Mo-rich": {"r²SCAN": 6.02, "PBEsol": 5.87, "RPBE": 5.41, "optB86b-vdW": 5.62}, "Al-rich": {"r²SCAN": 5.68, "PBEsol": 5.55, "RPBE": 5.1, "optB86b-vdW": 5.32}}, "binding energy of the lowest pair, eV": {"r²SCAN": 0.37, "PBEsol": 0.43, "RPBE": 0.4, "optB86b-vdW": 0.42}, "activation energy at a fixed concentration of vacancies, eV": {"r²SCAN": 2.66, "PBEsol": 2.52, "RPBE": 2.36, "optB86b-vdW": 2.42}, "r²SCAN binding energy of a pair 4.63 Å apart, partly with the quicker settings, eV": 0.02, "the path's highest hop that moves the guest": {"in which": "the guest moves 3.24 Å", "its top over the lowest pair, eV": {"r²SCAN": 2.13, "PBEsol": 2.3, "RPBE": 2.08, "optB86b-vdW": 2.17}}, "directions": "That barrier is for travel along [0 0 1] or any equivalent. A vacancy that goes further than 4.7 Å from the guest wasn't tried, and might open more directions at that barrier.", "migration barrier in all three dimensions (an upper bound), eV": {"r²SCAN": 3.11, "PBEsol": 3.09, "RPBE": 2.9, "optB86b-vdW": 2.95}, "agreement": "r²SCAN, PBEsol, RPBE and optB86b-vdW put the migration barrier from 2.76 to 3.04 eV, a spread of 9% of r²SCAN's value."}, "rates": {"about": "Each is log₁₀ of a rate in s⁻¹, as ν exp(−E/kT) with that functional's energy. ν is 4 THz, the frequency in a sine-shaped well of the limiting hop's r²SCAN height, length and mass. That leaves out the entropy and the number of equivalent hops, which can add two or more decades, and an error of 0.1 eV is 0.75 decades at 400 °C.", "one pair's passages over the highest saddle": {"100 °C": {"r²SCAN": -28.4, "PBEsol": -27.3, "RPBE": -24.7, "optB86b-vdW": -25.7}, "400 °C": {"r²SCAN": -10.1, "PBEsol": -9.5, "RPBE": -8.1, "optB86b-vdW": -8.6}, "800 °C": {"r²SCAN": -1.7, "PBEsol": -1.3, "RPBE": -0.4, "optB86b-vdW": -0.7}}}, "the lowest form, in r²SCAN": {"form": "The guest is on a site of Mo, 0.11 Å from its centre. Empty site: Mo (3.1 Å from the guest).", "guest's nearest atoms' distances, Å": {"Mo": [2.47, 2.48, 2.94, 2.95, 2.97, 2.99, 3.03, 3.04, 3.15], "Al": [2.64, 2.65, 2.72, 2.8]}, "guest's Bader charge, e": -0.66, "guest's Bader volume, Å³": 15.3, "guest's moment, μB": 1.27, "relaxation volume, Å³": -8.0, "guest's moment in the other methods, μB": {"PBEsol": 0.0, "RPBE": 0.0, "optB86b-vdW": 0.0}, "atoms around the guest (x y z from it, Å)": "Mo -2.46 0.07 0.10; Mo 2.48 0.03 0.09; Al -1.22 0.06 -2.34; Al 1.20 -2.36 0.10; Al 1.20 2.43 0.15; Al -1.18 0.11 2.54; Mo 1.24 -1.18 -2.39; Mo -1.25 -2.41 -1.15; Mo 1.24 1.29 -2.37; Mo -1.25 -2.37 1.32; Mo 1.26 -1.07 2.54; Mo -1.24 2.53 -1.14; Mo -1.28 2.56 1.33"}, "the highest saddle, in r²SCAN": {"on a hop in which": "an atom of Mo moves 3.1 Å", "that atom's nearest atoms' distances, Å": {"Co": [2.33], "Mo": [2.34, 2.85], "Al": [2.48, 2.61]}, "guest's nearest atoms' distances, Å": {"Mo": [2.33, 2.46, 2.75, 2.78, 2.88, 2.92], "Al": [2.48, 2.65, 2.88, 3.0]}, "guest's moment, μB": 0.96, "relaxation volume, Å³": -4.3, "atoms around the guest (x y z from it, Å)": "Mo 1.66 0.53 1.55; Mo -2.43 -0.03 0.36; Al -1.27 -0.03 -2.14; Al 1.26 -2.30 0.40; Mo 1.20 1.22 -2.16; Mo 1.20 -1.26 -2.16; Al 1.22 2.60 0.24; Mo -1.24 2.44 -0.90; Mo -1.22 -2.50 -0.88; Al -1.10 0.01 2.79; Mo -1.20 2.43 1.57; Mo -1.22 -2.47 1.59"}, "path": {"about": "Energies here are r²SCAN's with the quicker settings, over form A, which is the lowest with the final ones. These hops can be repeated without end, and each round advances the guest by 2.47 Å along [0 0 1] on average.", "forms": {"A": {"energy, eV": 0.0, "form": "The guest is on a site of Mo, 0.11 Å from its centre. Empty site: Mo (3.1 Å from the guest)."}, "B": {"energy, eV": 0.06, "form": "The guest is on a site of Mo, 0.03 Å from its centre. Empty site: Mo (2.4 Å from the guest)."}}, "hops": [{"from": "A", "to": "B", "in which": "an atom of Mo moves 3.1 Å", "top, eV": 3.01}, {"from": "B", "to": "A", "in which": "an atom of Mo moves 3.1 Å", "top, eV": 3.01}, {"from": "A", "to": "A", "in which": "the guest moves 3.24 Å", "top, eV": 2.13}]}, "notes_on_the_results": {"doubts": ["A host atom's hop limits the path, and atoms can take wrong sites well under its top. Cycles with two host atoms on wrong sites weren't tried, so the barrier is an upper bound."]}, "run_times": ["r²SCAN relaxation of the perfect supercell, in our DFT code (128 atoms): 73 s on 16 vCPUs (AMD EPYC).", "r²SCAN single points at the full cutoff, on the fine mesh with a search for lower electronic states, and on the coarse mesh, in our DFT code, 8 runs (127 to 128 atoms): 36 to 59 s each on one H100.", "single points in PBEsol, RPBE, optB86b-vdW, in our DFT code, 4 runs (127 to 128 atoms): 13 to 171 s each on one H100.", "relaxations of a reference crystal or molecule in each functional, in our DFT code, 8 runs (1 to 8 atoms): 6 to 29 s each on 8 vCPUs (AMD EPYC, Intel Xeon).", "a search for forms and paths with the learned potential PET-MAD-S 1.6, which only proposes structures (127 atoms): 899 s on 8 vCPUs (Intel Xeon).", "a stretch of the search for the lowest path, which is many r²SCAN relaxations and elastic bands, in our DFT code (127 atoms): 288 s on one H100.", "a search for single sites' forms with the learned potential PET-MAD-S 1.6, which only proposes structures, 2 runs (127 to 128 atoms): 106 to 300 s each on 4 vCPUs (AMD EPYC).", "r²SCAN relaxations of one site, in our DFT code, 2 runs (127 to 128 atoms): 239 to 558 s each on 8 vCPUs (AMD EPYC, AMD EPYC 9755)."]}